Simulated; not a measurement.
{"formula": "BaSrCa14", "space_group": "Amm2", "property": "Bader charges", "method": {"name": "r²SCAN, with Bader's analysis of the density", "program": "our DFT code", "known_error": "In our tests on over 100 crystals, our DFT code's and VASP's mean charges of an element differed by 0.01 e in the median, and by about 0.3 e at most, in perchlorates, where our DFT code's match a calculation with all the electrons."}, "notes": ["Sites are numbered by element in the order of the structure's list, and are given only where an element's atoms differ by 0.05 e or more.", "A Bader charge is not an oxidation state: in a salt it's usually smaller, and in an alloy it also counts how the atoms share the space.", "Our own script averages the atoms' charges, and gives any maximum of the density on a bond between two like atoms of a non-metal or metalloid to those atoms."], "caution": "Some of these results are doubtful; see the notes after them.", "values": {"mean_charges_e": null}, "structure": {"cell": {"a": 13.035, "b": 8.002, "c": 13.886}, "sites": [["Ba", "2a", 0, 0, 0], ["Sr", "2a", 0, 0, 0.4997], ["Ca", "2b", 0.5, 0, 0.3318], ["Ca", "2b", 0.5, 0, 0.8311], ["Ca", "4c", 0.2505, 0, 0.6677], ["Ca", "4c", 0.2533, 0, 0.1683], ["Ca", "4d", 0, 0.2503, 0.751], ["Ca", "4e", 0.5, 0.2489, 0.5839], ["Ca", "8f", 0.2577, 0.2488, 0.4151]], "relaxed_in": "r²SCAN", "starting_structure": "a calculated one from the Alexandria database"}, "ground_state": {"method": "r²SCAN", "program": "our DFT code", "energy_above_hull_meV_per_atom": 12, "magnetic_order": "ferromagnetic"}, "notes_on_the_results": {"notes": ["A run for this analysis departs from the ground state's: a moment differs by 0.88 μB. So one of the two isn't converged, or they are in different states. For that reason its figures, which follow, don't count as the crystal's values.", "Bader charges, in e, as each element's mean: Ba +0.42, Sr +0.72 and Ca −0.02.", "The density has maxima away from the nuclei, whose 0.87 electrons per formula unit belong to no atom.", "Where an element's atoms differ, their charges by site are: Ca1 +0.67, Ca2 +0.33, Ca3 +0.17, Ca4 +0.01, Ca5 −0.72, Ca6 +0.47 and Ca7 −0.28.", "The atoms' regions have mean volumes, in Å³, of: Ba 44.7, Sr 34.7 and Ca 44.9. They leave out 2% of the cell, where the density is under 0.001 electrons per bohr³ or belongs to no atom.", "The remaining notes are on the crystal's structure and ground state.", "DFT often gives a metal weak moments that the real one lacks, so this one's may not be real."]}, "run_times": {"this_property": ["Our DFT code, r²SCAN single point with Bader charges, 2 runs (16 atoms, 320 k-points, spin-polarised): 18 to 24 min each on 16 vCPUs (AMD EPYC)."]}}